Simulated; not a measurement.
{"series": "The size of a vacancy in metals", "what_changes": "the host", "about": "These values are gathered from the members' own records, and the series may have further members that aren't given here. A pair of members is compared in the methods that have both. The methods disagree on it if two put it in opposite orders, each by more than any stated margin, and it's otherwise too close to tell if one is within that margin. Signs are counted likewise. A percentage is null where the mean size is within the margin. Agreement between methods doesn't show that they're right.", "quantities": [{"quantity": "the relaxation volume, in Å³", "methods_and_checks": ["Plane-wave PAW DFT, from supercells' stresses, with each method on its own lattice. On about 4×4×4 k-points the main method (PBEsol, or RPBE in Fe, Co and Ni) missed 63 measured volumes of solutes and vacancies in elemental metals by just over 25% of their mean size on average, with every clear sign right, which narrowly fails a mark that was set beforehand. It was worst in iron and for both vacancies that were checked, whose contractions came out about twice the measured ones. No compound was checked. The series' departures from straight lines depend on the k-mesh, and are unsure."], "members": [{"member": "bcc Fe", "RPBE": -1.6, "PBEsol": -4.2}, {"member": "bcc Mo", "PBEsol": -5.9, "r²SCAN": -6.0, "RPBE": -5.9}, {"member": "bcc Nb", "PBEsol": -7.9, "r²SCAN": -8.2, "RPBE": -8.1}, {"member": "bcc Ta", "PBEsol": -7.8, "r²SCAN": -8.2, "RPBE": -8.2}, {"member": "bcc W", "PBEsol": -5.7, "r²SCAN": -5.8, "RPBE": -5.8}, {"member": "fcc Ag", "PBEsol": -5.2, "r²SCAN": -5.6, "RPBE": -5.1}, {"member": "fcc Al", "PBEsol": -5.3, "r²SCAN": -4.0, "RPBE": -5.4}, {"member": "fcc Au", "PBEsol": -6.7, "r²SCAN": -6.9, "RPBE": -6.7}, {"member": "fcc Co", "RPBE": -3.4, "PBEsol": -3.3}, {"member": "fcc Cu", "PBEsol": -3.9, "r²SCAN": -3.9, "RPBE": -3.9}, {"member": "fcc Ir", "PBEsol": -5.2, "r²SCAN": -5.3, "RPBE": -5.4}, {"member": "fcc Ni", "RPBE": -3.8, "PBEsol": -3.8}, {"member": "fcc Pt", "PBEsol": -6.6, "RPBE": -6.9}, {"member": "fcc Rh", "PBEsol": -4.8, "r²SCAN": -4.9, "RPBE": -4.9}, {"member": "hcp Co", "RPBE": -3.1, "PBEsol": -3.2}, {"member": "hcp Ru", "PBEsol": -4.2, "r²SCAN": -4.2, "RPBE": -4.2}, {"member": "hcp Ti", "PBEsol": -6.9, "r²SCAN": -6.6, "RPBE": -6.5}], "agreement": {"margin": 0.7, "PBEsol against RPBE": {"on_each_member's_sign": {"agree": 17, "disagree": 0}, "on_each_pair's_order": {"agree": 101, "disagree": 2, "too_close_to_tell": 33}, "mean_difference": -0.1, "mean_absolute_difference_as_percent_of_the_mean_size": 5.3, "mean_absolute_difference_in_changes_between_members_as_percent_of_their_mean_size": 23.6}, "r²SCAN against RPBE": {"on_each_member's_sign": {"agree": 12, "disagree": 0}, "on_each_pair's_order": {"agree": 45, "disagree": 0, "too_close_to_tell": 21}, "mean_difference": 0.0417, "mean_absolute_difference_as_percent_of_the_mean_size": 3.6, "mean_absolute_difference_in_changes_between_members_as_percent_of_their_mean_size": 24.2}}}]}